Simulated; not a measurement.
{"formula": "SnS", "space_group": "P2_12_12_1", "property": "surface energy and band edges", "of": {"face": "(1 0 0)", "termination": "S, with Sn at 0.40 Å, Sn at 0.55 Å, S at 1.14 Å and S at 2.98 Å beneath it as cut"}, "method": {"name": "r²SCAN+rVV10 on a slab", "program": "dft"}, "notes": ["The cut isn't flat, but goes round some atoms.", "The cut breaks 5.9 Sn–S (2.64 to 2.68 Å) bonds per nm², besides 5.9 Sn–S (3.28 to 3.43 Å) contacts, for the two new faces together.", "The slab is bare and stoichiometric. A learned potential (PET-OMat) chose its cut and starting positions, from which r²SCAN+rVV10 relaxed it, with its middle held.", "The values leave out spin–orbit coupling.", "The remaining notes are on the crystal's structure and ground state.", "The gap in r²SCAN+rVV10 is typically 20 to 30% too narrow, by our tests."], "caution": "Some of these results are doubtful; see the notes after them.", "structure": {"cell": {"a": 5.95, "b": 6.033, "c": 11.292}, "sites": [["Sn", "4a", 0.2139, 0.0031, 0.0282], ["Sn", "4a", 0.2376, 0.4336, 0.7246], ["S", "4a", 0.146, 0.405, 0.9539], ["S", "4a", 0.163, 0.1452, 0.2512]], "relaxed_in": "r²SCAN+rVV10", "starting_structure": "a calculated one from the Alexandria database", "slab": {"atoms": 32, "thickness_A": 11.9, "surface_cell": {"a": 6.03, "b": 11.29, "gamma": 90.0}}}, "values": {"surface_energy_J_per_m2": null, "ionisation_energy_eV": null, "electron_affinity_eV": null}, "ground_state": {"method": "r²SCAN+rVV10", "program": "dft", "energy_above_hull_meV_per_atom": 24, "magnetic_order": "none"}, "notes_on_the_results": {"notes": ["More than 3.5 Å below the face, neighbouring atoms move 0.8 Å against each other as the slab relaxes, so it may no longer be a piece of this crystal. So its figures are unreliable, and none is given as a value.", "The remaining notes are on the crystal's structure and ground state.", "The crystal lies 24 meV per atom above another structure of this formula, a measured one (COD 8104281) in space group Pnma."], "on_the_method": {"known_error": "None applies, since it gives no value."}}, "run_times": {"this_property": ["The learned potential PET-OMat, first guess at the structure, which DFT may not use (16 atoms): 12 s on 4 vCPUs (Intel Xeon).", "The learned potential PET-OMat, screening and relaxations of candidate slabs, 3 runs (at most 128 atoms): from 73 s (1 face) to 8.7 min (12 faces) on 16 vCPUs (AMD EPYC), summing to 11 min.", "r²SCAN+rVV10 relaxation in a fixed cell, 7 runs (cell with vacuum): from 16 s (16 atoms, 9 k-points, 6 steps) to 2.3 min (48 atoms, 6 k-points, 5 steps) on 16 vCPUs (Intel Xeon), summing to 7.2 min.", "r²SCAN+rVV10 single point, 9 runs (cell with vacuum): from 13 s (16 atoms, 16 k-points) to 38 s (48 atoms, 8 k-points) on 16 vCPUs (Intel Xeon), summing to 4.3 min.", "r²SCAN+rVV10 single point, 5 runs: from 18 s (16 atoms, 6 k-points, cell with vacuum) to 43 s (32 atoms, 4 k-points, cell with vacuum) on 4 vCPUs (Intel Xeon), summing to 2.0 min.", "r²SCAN+rVV10 single point with band energies, 3 runs (cell with vacuum): from 83 s (32 atoms, 16 k-points, bands at 29 k-points) to 2.9 min (48 atoms, 8 k-points, bands at 14 k-points) on 16 vCPUs (Intel Xeon), summing to 5.8 min.", "r²SCAN+rVV10 single point with band energies, 2 runs (16 atoms, bands at 1 k-point): 15 s (18 k-points) and 25 s (75 k-points) on 4 vCPUs (Intel Xeon).", "HSE06 single point with band energies (16 atoms, 75 k-points, bands at 6 k-points): 40 s on 32 vCPUs (Intel Xeon).", "HSE06 single point, 3 runs (cell with vacuum): from 34 s (16 atoms, 6 k-points) to 2.1 min (32 atoms, 6 k-points) on 16 vCPUs (Intel Xeon), summing to 3.5 min.", "Together these used 9.1 vCPU-hours.", "These runs were for 4 cuts of its faces together."]}}